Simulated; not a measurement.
{"formula": "C11H9AuCl3N", "space_group": "P-1", "property": "electric field gradients and quadrupole couplings", "method": {"name": "r²SCAN+rVV10", "program": "dft", "known_error": "These runs use's own PAW data, which differ from the ground state's."}, "notes": ["The gradients are for atoms at rest. Vzz is the tensor's principal value of largest size. A coupling is the size of eQVzz/h, for the isotope's tabulated quadrupole moment Q (Stone, IAEA, INDC(NDS)-0833, 2021). A site's number counts its element's sites in the structure's order.", "Spin–orbit coupling is left out, which can move the gradients at and beside Au. In our tests it moved some heavy elements' by next to nothing, and Bi's in Bi₂Se₃ by over half.", "Our tests had no ²H, and no ¹⁴N in a molecule. Where water or a CH₃, NH₃ or NH₄ group turns, a measured coupling is an average, and can be far smaller."], "caution": "Some of these results are doubtful; see the notes after them.", "values": {"sites": {"N": {"Vzz_1e21_V_per_m2": 1.58, "asymmetry": 0.95, "isotope": "14N", "quadrupole_coupling_size_MHz": 0.781, "highest_NQR_line_MHz": 0.77}, "H1": {"Vzz_1e21_V_per_m2": 2.67, "asymmetry": 0.07, "isotope": "2H", "quadrupole_coupling_size_MHz": 0.184, "highest_NQR_line_MHz": 0.142}, "H2": {"Vzz_1e21_V_per_m2": 2.69, "asymmetry": 0.07, "isotope": "2H", "quadrupole_coupling_size_MHz": 0.186, "highest_NQR_line_MHz": 0.143}, "H3": {"Vzz_1e21_V_per_m2": 2.66, "asymmetry": 0.1, "isotope": "2H", "quadrupole_coupling_size_MHz": 0.184, "highest_NQR_line_MHz": 0.142}, "H4": {"Vzz_1e21_V_per_m2": 2.7, "asymmetry": 0.04, "isotope": "2H", "quadrupole_coupling_size_MHz": 0.186, "highest_NQR_line_MHz": 0.142}, "H5": {"Vzz_1e21_V_per_m2": 2.75, "asymmetry": 0.07, "isotope": "2H", "quadrupole_coupling_size_MHz": 0.19, "highest_NQR_line_MHz": 0.146}, "H6": {"Vzz_1e21_V_per_m2": 2.71, "asymmetry": 0.05, "isotope": "2H", "quadrupole_coupling_size_MHz": 0.187, "highest_NQR_line_MHz": 0.143}, "H7": {"Vzz_1e21_V_per_m2": 2.78, "asymmetry": 0.05, "isotope": "2H", "quadrupole_coupling_size_MHz": 0.192, "highest_NQR_line_MHz": 0.147}, "H8": {"Vzz_1e21_V_per_m2": 2.69, "asymmetry": 0.05, "isotope": "2H", "quadrupole_coupling_size_MHz": 0.186, "highest_NQR_line_MHz": 0.142}, "H9": {"Vzz_1e21_V_per_m2": 2.77, "asymmetry": 0.06, "isotope": "2H", "quadrupole_coupling_size_MHz": 0.192, "highest_NQR_line_MHz": 0.147}, "Au": {"Vzz_1e21_V_per_m2": 8.41, "asymmetry": 0.55, "Vzz_axis": "at 87° to its shortest bond (to N)", "isotope": "197Au", "quadrupole_coupling_size_MHz": 111, "highest_NQR_line_MHz": 58.3}, "C1": {"Vzz_1e21_V_per_m2": -2.96, "asymmetry": 0.82}, "C2": {"Vzz_1e21_V_per_m2": 3.2, "asymmetry": 0.29}, "C3": {"Vzz_1e21_V_per_m2": -3.34, "asymmetry": 0.89}, "C4": {"Vzz_1e21_V_per_m2": 2.18, "asymmetry": 0.83}, "C5": {"Vzz_1e21_V_per_m2": 4.48, "asymmetry": 0.02}, "C6": {"Vzz_1e21_V_per_m2": 3.04, "asymmetry": 0.21}, "C7": {"Vzz_1e21_V_per_m2": 3.32, "asymmetry": 0.19}, "C8": {"Vzz_1e21_V_per_m2": 3.19, "asymmetry": 0.2}, "C9": {"Vzz_1e21_V_per_m2": 3.75, "asymmetry": 0.02}, "C10": {"Vzz_1e21_V_per_m2": 3.31, "asymmetry": 0.11}, "C11": {"Vzz_1e21_V_per_m2": 3.45, "asymmetry": 0.07}, "Cl1": {"Vzz_1e21_V_per_m2": 30.4, "asymmetry": 0.11, "isotope": "35Cl", "quadrupole_coupling_size_MHz": 60.0, "highest_NQR_line_MHz": 30.1}, "Cl2": {"Vzz_1e21_V_per_m2": 27.8, "asymmetry": 0.1, "isotope": "35Cl", "quadrupole_coupling_size_MHz": 55.0, "highest_NQR_line_MHz": 27.5}, "Cl3": {"Vzz_1e21_V_per_m2": 29.1, "asymmetry": 0.1, "isotope": "35Cl", "quadrupole_coupling_size_MHz": 57.5, "highest_NQR_line_MHz": 28.8}}}, "structure": {"cell": {"a": 7.923, "b": 9.186, "c": 9.906, "alpha": 65.62, "beta": 82.87, "gamma": 68.61}, "sites": [["N", "2i", 0.0448, 0.3247, 0.2856], ["H", "2i", -0.0006, 0.7123, 0.2578], ["H", "2i", 0.1892, 0.5223, 0.9665], ["H", "2i", 0.2736, 0.1075, 0.3489], ["H", "2i", 0.3209, 0.5578, 0.3494], ["H", "2i", 0.2968, 0.2816, 0.6588], ["H", "2i", 0.2979, 0.8662, 0.015], ["H", "2i", 0.399, 0.9009, 0.2227], ["H", "2i", 0.464, 0.2498, 0.3888], ["H", "2i", 0.4967, 0.3471, 0.0772], ["Au", "2i", 0.101, 0.8228, 0.7051], ["C", "2i", 0.0363, 0.5075, 0.7424], ["C", "2i", 0.0638, 0.5777, 0.2815], ["C", "2i", 0.22, 0.2413, 0.3292], ["C", "2i", 0.2232, 0.4155, 0.8029], ["C", "2i", 0.2435, 0.4919, 0.3303], ["C", "2i", 0.2812, 0.4346, 0.9206], ["C", "2i", 0.3238, 0.3217, 0.3521], ["C", "2i", 0.3406, 0.2952, 0.7509], ["C", "2i", 0.4312, 0.7868, 0.0667], ["C", "2i", 0.4535, 0.334, 0.9845], ["C", "2i", 0.4884, 0.8059, 0.1836], ["Cl", "2i", 0.0403, 0.1385, 0.0898], ["Cl", "2i", 0.232, 0.7878, 0.4941], ["Cl", "2i", 0.2617, 0.9903, 0.6904]], "relaxed_in": "r²SCAN+rVV10", "starting_structure": "a measured one from the Crystallography Open Database"}, "ground_state": {"method": "r²SCAN+rVV10", "program": "dft", "energy_above_hull_meV_per_atom": 211, "magnetic_order": "none"}, "notes_on_the_results": {"notes": ["By Löwdin's projections in the DFT code, Au's d orbitals hold 9.19 electrons, and dxy + dx²−y² − (dxz + dyz)/2 − dz² is −0.61, with z along the axis of Vzz. These counts move charge from anions to cations, so they compare only between sites with like neighbours, and to about 0.03 electron. A positive imbalance makes Vzz more positive, but uneven p orbitals, which aren't counted, often outweigh it.", "The gradient at Au is less sure than the known error says. Those of linear gold(I) were 11 to 38% too small, and those of square-planar gold(III) up to 1.9 mm/s off, most of all where the measured one is near zero.", "Where the asymmetry is near 1, Vzz's sign and axis say little.", "The remaining notes are on the crystal's structure and ground state.", "Its volume ends 6% smaller than in the measured structure from which it began. The calculation leaves out thermal and zero-point expansion.", "In our tests on crystals of molecules, so narrow a gap in r²SCAN+rVV10 was typically 25 to 40% narrower than HSE06's."]}, "run_times": {"this_property": ["r²SCAN+rVV10 single point with electric field gradients (50 atoms, 72 k-points): 49 s on 4 vCPUs (Intel Xeon).", "r²SCAN+rVV10 single point (50 atoms, 72 k-points): 35 s on 16 vCPUs (AMD EPYC).", "Together these used 13 vCPU-minutes."]}}